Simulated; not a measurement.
{"step": "CF2C(O)CC(CF3)O* → CF3C(O)CCO* + CF2*", "face": "Ir(211)", "about": "Part of a network of reactions for the thermal atomic layer deposition of Ir on itself. The slab was cut from the crystal at rev-vdW-DF2's lattice (a = 3.859 Å), and is 8.5 Å thick, with its lowest 50% of atoms held. It has (111) terraces three atoms wide, between (100) steps. In rev-vdW-DF2's tests of this slab with Cl, CO and an adatom, a finer k-mesh than the energies' moved an energy of adsorption by up to 0.008 eV (0.4%), a wider cell (where the site was the same) by 0.009 eV (0.5%), and more held layers by 0.02 eV (1.2%), where the percentages are of those energies' mean size.", "method": "Plane-wave PAW DFT in our DFT code. rev-vdW-DF2 made the structures and vibrations, from starts that learned potentials proposed, and r²SCAN+rVV10, optB88-vdW and RPBE are single points on those structures. optB88-vdW is close kin to rev-vdW-DF2, so their agreement shows little, and RPBE has no dispersion, so it binds large fragments too weakly. A star marks what is adsorbed. Each fragment is alone in its cell on a clean face, where a film that grows is crowded and rough. Energies are electronic, with no zero-point energy unless they say so. The slab is Ir120, with its lowest 60 atoms held, in a cell of 1.82 nm² by 27.5 Å, with a dipole correction. Its k-mesh is 2×2 shifted for structures and 2×2 shifted for energies, which are extrapolated from a Gaussian smearing of 0.2 eV. Each energy had a search for lower electronic states. rev-vdW-DF2's also tested for a magnet, and the other methods have spin only where it found one. Wavenumbers are with the slab held still, so by the reduced mass the stretch of a bond to one of its atoms is too low, by up to about half where that atom is much the lighter. Reactants and products are each at their lowest found, and apart, from runs that aren't among those timed here. Atoms count as bonded within 1.22 times the sum of their covalent radii plus 0.1 Å, and hollows of different stacking aren't told apart.", "search": "The learned potential PET-MAD began 18 scans and 40 guesses with the bonds half made, and refined the lowest, which it also tried at 24 other places. Another learned potential climbed from 32 copies of the lowest tops. DFT tried 2 of the lowest paths, and a lower one may exist. Moves between sites and conformers are taken to be faster than the step. One calculator jumped between all these structures, which is the likely cause of any warning on its trajectory's energy.", "known_errors": ["Against 15 barriers of small molecules on Ru, Rh, Ir and NiAl, derived from measurements (three are those of functionals that match molecular beams, one of them RPBE), the mean absolute error was 0.41 eV (46% of the mean size) in rev-vdW-DF2, 0.50 (55%) in r²SCAN+rVV10, 0.35 (39%) in optB88-vdW and 0.16 (18%) in RPBE. On average rev-vdW-DF2 put the 7 from the gas 0.56 eV (77%) too low, the 5 splittings on the surface 0.29 eV (31%) too low and the 3 recombinations 0.28 eV (22%) too high. In rev-vdW-DF2, 29 differences between them of over 0.2 eV (0.87 on average) were 58% off, and 86% had the right sign. So rev-vdW-DF2 missed our pass mark (0.2 eV and 25%, with differences under 50% off and 85% right in sign). RPBE met it. Trends between faces are barely tested. No measured case had a halogen, a precursor or a large ligand, or was on Mo or a silicide.", "A random 162 steps were searched again on PET-MAD alone, about three times as hard and from another seed. In rev-vdW-DF2 its top was over 0.1 eV lower (about 14% of a typical barrier) in 24, and that much higher in 11. Only 10 of the lower ones were converged saddles that lead to the products, and those were at most 0.5 eV lower.", "As a test of the program alone, VASP made r²SCAN+rVV10 single points on the same structures for 1099 steps of smaller fragments without spin. Its barriers differed from our DFT code's by a mean 0.004 eV (0.6% of their mean size), and by at most 0.03."], "outcome": "The top is a saddle that was converged on DFT's forces, with a negative curvature along its mode. DFT relaxations from its two sides gave the structures before and after it. Those could stop at 0.05 eV/Å, so either may be a shelf and no true minimum.", "top_above_the_reactants_eV": {"rev-vdW-DF2": 0.63, "r²SCAN+rVV10": 0.68, "optB88-vdW": 0.65, "RPBE": 0.5, "range": "0.18 eV, 29% of their mean size (0.05 eV without RPBE)"}, "reaction_energy_eV": {"rev-vdW-DF2": -0.78, "r²SCAN+rVV10": -0.9, "optB88-vdW": -0.63, "RPBE": -0.52, "range": "0.38 eV, 54% of their mean size (0.27 eV without RPBE)", "signs": "agree"}, "rates": {"about": "By transition-state theory, at kT/h over the highest in free energy of the top and the two sides, with no tunnelling, diffusion or count of equivalent paths. Where two fragments meet, a constant is per site, and is to be multiplied by both coverages. The adsorbate's atoms vibrate harmonically on a rigid slab, with imaginary modes and those under 50 cm⁻¹ raised to that, which understates the entropy of what is loosely bound.", "°C": [200, 300, 400], "forward": {"rev-vdW-DF2_zero_point_change_to_the_top_eV": -0.06, "rev-vdW-DF2_prefactor_over_the_top_at_300_°C_per_s": "2.2e+13", "log10_rate_constant_per_s": {"rev-vdW-DF2": [7.2, 8.4, 9.2], "r²SCAN+rVV10": [6.7, 7.9, 8.8], "optB88-vdW": [7.0, 8.2, 9.0], "RPBE": [8.6, 9.5, 10.2], "range": [1.9, 1.6, 1.4], "range_without_RPBE": [0.5, 0.5, 0.4]}}, "backward": {"rev-vdW-DF2_zero_point_change_to_the_top_eV": -0.02, "rev-vdW-DF2_prefactor_over_the_top_at_300_°C_per_s": "3.1e+13", "log10_rate_constant_per_s": {"rev-vdW-DF2": [-1.4, 1.2, 3.1], "r²SCAN+rVV10": [-3.2, -0.3, 1.8], "optB88-vdW": [0.0, 2.4, 4.1], "RPBE": [2.8, 4.7, 6.1], "range": [6.0, 5.0, 4.3], "range_without_RPBE": [3.2, 2.7, 2.3]}}}, "in_rev-vdW-DF2": {"apart": {"CF2C(O)CC(CF3)O*": "C to 1 Ir (×2); O to 1 Ir", "CF2*": "C to 2 Ir", "CF3C(O)CCO*": "O to 1 Ir (×2); C to 1 Ir; C to 2 Ir"}, "along_the_path": {"before": {"eV_against_the_top_on_the_structures_mesh": -0.63, "parting_C2–C10_Å": 1.55, "bonded": "C to 1 Ir (×2); O to 1 Ir"}, "top": {"eV_against_the_top_on_the_structures_mesh": 0.0, "parting_C2–C10_Å": 2.08, "bonded": "C to 1 Ir (×2); O to 1 Ir"}, "after": {"eV_against_the_top_on_the_structures_mesh": -0.6, "parting_C2–C10_Å": 3.11, "bonded": "C to 1 Ir (×2); O to 1 Ir"}}, "at_the_top": {"bonds_to_the_slab_Å": {"C3–Ir(s)": [1.97], "O5–Ir(s)": [2.02], "C10–Ir(s)": [1.95]}, "own_bonds_Å": {"O1–C2": 1.18, "C2–C3": 1.43, "C3–C4": 1.4, "C4–O5": 1.29, "C4–C6": 1.53, "C6–F7": 1.35, "C6–F8": 1.36, "C6–F9": 1.34, "C10–F11": 1.34, "C10–F12": 1.34}, "bader_charge_e": -0.67, "bader_charges_e": {"O1": -1.02, "C2": 0.99, "C3": -0.12, "C4": 0.76, "O5": -1.01, "C6": 1.78, "F7": -0.62, "F8": -0.61, "F9": -0.62, "C10": 1.05, "F11": -0.62, "F12": -0.63}, "work_function_eV": {"clean": 5.53, "with_it": 5.79}, "d_band_centre_of_the_bonded_atoms_when_clean_eV": -1.9, "largest_move_of_a_slab_atom_Å": 0.14, "wavenumbers_cm-1": "468i 18 27 43 61 74 107 125 140 183 192 225 246 279 290 301 362 401 494 496 545 576 617 638 673 698 801 1005 1056 1076 1096 1135 1160 1312 1374 1833", "structure_Å": "O1 0.00 0.00 2.54; C2 -0.89 -0.68 2.16; C3 -1.20 -2.01 1.77; C4 -0.77 -3.16 2.44; O5 -0.84 -4.35 1.94; C6 -0.11 -3.13 3.82; F7 -0.56 -2.09 4.56; F8 1.24 -2.98 3.68; F9 -0.33 -4.26 4.51; C10 -2.64 0.46 2.07; F11 -2.32 1.48 2.87; F12 -3.51 -0.31 2.75; Ir(s) -2.05 -2.16 0.00; Ir(s) -1.44 -4.82 0.07; Ir(s) -2.54 0.55 0.13"}}, "notes": ["Whatever has over nine atoms other than H is in a wider cell than the rest. Each energy is taken against its own cell's clean slab."], "run_times": ["a search for a fragment's poses with the learned potential PET-MAD (132 atoms): 1,934 s on 16 vCPUs (Intel Xeon).", "a search for a step's saddles with the learned potential PET-MAD (132 atoms): 1,691 s on 16 vCPUs (AMD EPYC).", "rev-vdW-DF2 search for a saddle and its ends in our DFT code, with the learned potential PET-MAD choosing the steps (132 atoms): 2,850 s on 16 vCPUs (Intel Xeon).", "rev-vdW-DF2 relaxation of a slab in our DFT code (120 atoms): 117 s on 16 vCPUs (AMD EPYC).", "rev-vdW-DF2 single point on a slab in our DFT code, with a search for lower electronic states, 3 runs (120 to 132 atoms): 104 to 699 s each on 16 vCPUs (AMD EPYC).", "r²SCAN+rVV10 single point on a slab in our DFT code, with a search for lower electronic states, 2 runs (120 to 132 atoms): 311 to 713 s each on 16 vCPUs (AMD EPYC, Intel Xeon).", "optB88-vdW single point on a slab in our DFT code, with a search for lower electronic states, 2 runs (120 to 132 atoms): 97 to 120 s each on 16 vCPUs (AMD EPYC).", "RPBE single point on a slab in our DFT code, with a search for lower electronic states, 2 runs (120 to 132 atoms): 76 to 102 s each on 16 vCPUs (AMD EPYC).", "searches for saddles and their ends with a learned potential, and not DFT (132 atoms): 22 s on one shared H100.", "rev-vdW-DF2 force constants of an adsorbate by finite differences in our DFT code, 2 runs (132 atoms): 2,305 to 5,169 s each on 16 vCPUs (Intel Xeon)."]}